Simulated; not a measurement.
{"step": "Hf(NH2)Br4* → HfBr4* + NH2*", "face": "HfN(100)", "about": "Part of a network of reactions for the thermal atomic layer deposition of HfN on itself. The slab was cut from the crystal at rev-vdW-DF2's lattice (a = 4.529 Å), and is 6.9 Å thick, with its lowest 50% of atoms held and Hf and N outermost. In rev-vdW-DF2 it had the lowest surface energy of 6 endings with the film's own formula, of 6 low-index faces that aren't polar, each in its smallest cell. In rev-vdW-DF2's tests of this slab with Cl, CO and an adatom, a finer k-mesh than the energies' moved an energy of adsorption by up to 0.02 eV (1.1%), a wider cell (where the site was the same) by 0.01 eV (0.6%), and more held layers by 0.07 eV (3.0%), where the percentages are of those energies' mean size. Its low work function can bring the program's warning of density in the vacuum, but 7.5 Å more vacuum moved the energies of NH₃, NH₂ and Br by at most 0.001 eV (0.1% of their binding). Vibrations are taken on a rigid slab, so by the reduced mass the stretch of a bond to one of its N, other than H's, can be a quarter or more too low.", "method": "Plane-wave PAW DFT in our DFT code. rev-vdW-DF2 made the structures and vibrations, from starts that learned potentials proposed, and r²SCAN+rVV10, optB88-vdW and RPBE are single points on those structures. optB88-vdW is close kin to rev-vdW-DF2, so their agreement shows little, and RPBE has no dispersion, so it binds large fragments too weakly. A star marks what is adsorbed. Each fragment is alone in its cell on a clean face, where a film that grows is crowded and rough. Energies are electronic, with no zero-point energy unless they say so. The slab is Hf40N40, with its lowest 40 atoms held, in a cell of 1.03 nm² by 25 Å, with a dipole correction. Its k-mesh is 2×2 shifted for structures and 3×3 for energies, which are extrapolated from a Gaussian smearing of 0.2 eV. Each energy had a search for lower electronic states. rev-vdW-DF2's also tested for a magnet, and the other methods have spin only where it found one. Wavenumbers are with the slab held still, so by the reduced mass the stretch of a bond to one of its atoms is too low, by up to about half where that atom is much the lighter. Reactants and products are each at their lowest found, and apart, from runs that aren't among those timed here. For a metal complex that any cycle doses, a whole silane, H2, O2, O3 and N2O, that is only among the forms in which it lands from the gas. Atoms count as bonded within 1.22 times the sum of their covalent radii plus 0.1 Å, and hollows of different stacking aren't told apart.", "search": "The learned potential PET-MAD began 18 scans and 40 guesses with the bonds half made, and refined the lowest, which it also tried at 24 other places. Another learned potential climbed from 32 copies of the lowest tops. DFT tried 1 of the lowest paths, and a lower one may exist. Moves between sites and conformers are taken to be faster than the step. One calculator jumped between all these structures, which is the likely cause of any warning on its trajectory's energy.", "known_errors": ["Against 15 barriers of small molecules on Ru, Rh, Ir and NiAl, derived from measurements (three are those of functionals that match molecular beams, one of them RPBE), the mean absolute error was 0.41 eV (46% of the mean size) in rev-vdW-DF2, 0.50 (55%) in r²SCAN+rVV10, 0.35 (39%) in optB88-vdW and 0.16 (18%) in RPBE. On average rev-vdW-DF2 put the 7 from the gas 0.56 eV (77%) too low, the 5 splittings on the surface 0.29 eV (31%) too low and the 3 recombinations 0.28 eV (22%) too high. In rev-vdW-DF2, 29 differences between them of over 0.2 eV (0.87 on average) were 58% off, and 86% had the right sign. So rev-vdW-DF2 missed our pass mark (0.2 eV and 25%, with differences under 50% off and 85% right in sign). RPBE met it. Trends between faces are barely tested. No measured case had a halogen, a precursor or a large ligand, or was on Mo or a silicide.", "In all 26 whole reactions that were checked against tabulated enthalpies (of metal halides, carbonyls and RuO₄), all four methods put the way from the gaseous precursor to the film too far uphill, by a mean 1.6 to 1.9 eV a molecule (47% to 57% of the mean size). Their spread doesn't show this error, and how it's shared among the steps is unknown.", "A random 162 steps were searched again on PET-MAD alone, about three times as hard and from another seed. In rev-vdW-DF2 its top was over 0.1 eV lower (about 14% of a typical barrier) in 24, and that much higher in 11. Only 10 of the lower ones were converged saddles that lead to the products, and those were at most 0.5 eV lower.", "As a test of the program alone, VASP made r²SCAN+rVV10 single points on the same structures for 1099 steps of smaller fragments without spin. Its barriers differed from our DFT code's by a mean 0.004 eV (0.6% of their mean size), and by at most 0.03."], "outcome": "The top is a saddle that was converged on DFT's forces, with a negative curvature along its mode. DFT relaxations from its two sides gave the structures before and after it. Those could stop at 0.05 eV/Å, so either may be a shelf and no true minimum.", "top_above_the_reactants_eV": {"rev-vdW-DF2": 1.05, "r²SCAN+rVV10": 1.12, "optB88-vdW": 1.04, "RPBE": 1.1, "range": "0.08 eV, 7% of their mean size (0.08 eV without RPBE)"}, "reaction_energy_eV": {"rev-vdW-DF2": 0.09, "r²SCAN+rVV10": 0.07, "optB88-vdW": 0.09, "RPBE": 0.31, "range": "0.24 eV, 171% of their mean size (0.02 eV without RPBE)", "signs": "agree"}, "rates": {"about": "By transition-state theory, at kT/h over the highest in free energy of the top and the two sides, with no tunnelling, diffusion or count of equivalent paths. Where two fragments meet, a constant is per site, and is to be multiplied by both coverages. The adsorbate's atoms vibrate harmonically on a rigid slab, with imaginary modes and those under 50 cm⁻¹ raised to that, which understates the entropy of what is loosely bound.", "°C": [200, 300, 400], "forward": {"rev-vdW-DF2_zero_point_change_to_the_top_eV": -0.01, "rev-vdW-DF2_prefactor_over_the_top_at_300_°C_per_s": "3.5e+12", "log10_rate_constant_per_s": {"rev-vdW-DF2": [1.5, 3.4, 4.8], "r²SCAN+rVV10": [0.7, 2.8, 4.3], "optB88-vdW": [1.6, 3.5, 4.9], "RPBE": [0.9, 2.9, 4.4], "range": [0.9, 0.7, 0.6], "range_without_RPBE": [0.9, 0.7, 0.6]}}, "backward": {"rev-vdW-DF2_zero_point_change_to_the_top_eV": -0.01, "rev-vdW-DF2_prefactor_over_the_top_at_300_°C_per_s": "8.1e+12", "log10_rate_constant_per_s": {"rev-vdW-DF2": [2.8, 4.6, 5.9], "r²SCAN+rVV10": [1.9, 3.8, 5.2], "optB88-vdW": [2.9, 4.7, 5.9], "RPBE": [4.5, 6.0, 7.1], "range": [2.6, 2.2, 1.9], "range_without_RPBE": [1.0, 0.9, 0.7]}}}, "in_rev-vdW-DF2": {"apart": {"Hf(NH2)Br4*": "Hf to 4 Hf and 1 N; Br to 1 Hf (×3); N to 1 Hf", "HfBr4*": "Hf to 4 Hf and 1 N; Br to 1 Hf (×4)", "NH2*": "N to 2 Hf"}, "along_the_path": {"before": {"eV_against_the_top_on_the_structures_mesh": -1.05, "parting_Hf1–N6_Å": 2.2, "bonded": "Hf to 4 Hf and 1 N; Br to 1 Hf (×3); N to 1 Hf"}, "top": {"eV_against_the_top_on_the_structures_mesh": 0.0, "parting_Hf1–N6_Å": 2.96, "bonded": "Hf to 4 Hf and 1 N; Br to 1 Hf (×3); N to 2 Hf"}, "after": {"eV_against_the_top_on_the_structures_mesh": -0.27, "parting_Hf1–N6_Å": 3.71, "bonded": "Hf to 4 Hf and 1 N; Br to 1 Hf (×3); N to 2 Hf"}}, "at_the_top": {"bonds_to_the_slab_Å": {"Hf1–N(s)": [2.27], "Hf1–Hf(s)": [3.12, 3.3, 3.33, 3.47], "Br2–Hf(s)": [2.72], "Br3–Hf(s)": [2.69], "Br4–Hf(s)": [2.73], "N6–Hf(s)": [2.23, 2.71]}, "own_bonds_Å": {"Hf1–Br2": 2.69, "Hf1–Br3": 2.69, "Hf1–Br4": 2.67, "Hf1–Br5": 2.57, "N6–H7": 1.03, "N6–H8": 1.03}, "bader_charge_e": -1.3, "bader_charges_e": {"Hf1": 1.83, "Br2": -0.64, "Br3": -0.64, "Br4": -0.63, "Br5": -0.62, "N6": -1.29, "H7": 0.35, "H8": 0.34}, "work_function_eV": {"clean": 2.87, "with_it": 4.43}, "d_band_centre_of_the_bonded_atoms_when_clean_eV": 1.44, "largest_move_of_a_slab_atom_Å": 0.2, "wavenumbers_cm-1": "181i 37 40 46 58 81 85 91 109 124 139 143 161 175 179 212 218 426 520 715 741 1498 3342 3421", "structure_Å": "Hf1 0.00 0.00 2.36; Br2 -1.02 -2.47 2.65; Br3 1.32 2.33 2.67; Br4 2.38 -1.15 2.74; Br5 -0.92 0.52 4.70; N6 -2.89 0.45 1.92; H7 -2.84 -0.43 2.44; H8 -3.11 1.17 2.61; Hf(s) 1.25 1.99 0.00; Hf(s) 2.31 -1.07 0.01; Hf(s) -1.83 0.95 0.02; Hf(s) -0.77 -2.13 -0.04; N(s) 0.24 -0.08 0.11; Hf(s) -4.73 -0.04 -0.01"}}, "run_times": ["a search for a fragment's poses with the learned potential PET-MAD (88 atoms): 329 s on 16 vCPUs (AMD EPYC).", "a search for a step's saddles with the learned potential PET-MAD (88 atoms): 911 s on 16 vCPUs (Intel Xeon).", "rev-vdW-DF2 search for a saddle and its ends in our DFT code, with the learned potential PET-MAD choosing the steps (88 atoms): 750 s on 16 vCPUs (Intel Xeon).", "rev-vdW-DF2 relaxation of a slab in our DFT code (80 atoms): 41 s on 16 vCPUs (AMD EPYC).", "rev-vdW-DF2 single point on a slab in our DFT code, with a search for lower electronic states, 3 runs (80 to 88 atoms): 50 to 921 s each on 16 vCPUs (AMD EPYC, Intel Xeon).", "r²SCAN+rVV10 single point on a slab in our DFT code, with a search for lower electronic states, 2 runs (80 to 88 atoms): 185 to 211 s each on 16 vCPUs (AMD EPYC).", "optB88-vdW single point on a slab in our DFT code, with a search for lower electronic states, 2 runs (80 to 88 atoms): 68 to 84 s each on 16 vCPUs (AMD EPYC).", "RPBE single point on a slab in our DFT code, with a search for lower electronic states, 2 runs (80 to 88 atoms): 60 to 120 s each on 16 vCPUs (AMD EPYC, Intel Xeon).", "searches for saddles and their ends with a learned potential, and not DFT (88 atoms): 19 s on one shared H100.", "rev-vdW-DF2 force constants of an adsorbate by finite differences in our DFT code, 2 runs (88 atoms): 430 to 669 s each on 16 vCPUs (Intel Xeon)."]}